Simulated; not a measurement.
{"formula": "SrIn2O4", "space_group": "Pnma", "property": "relaxed structure and ground state", "method": {"name": "r²SCANh", "program": "dft", "in_general": "The crystal is relaxed with density functional theory in a plane-wave PAW code, using r²SCANh, a hybrid of r²SCAN with a tenth of exact exchange, with spin. DFT starts from a learned potential's guess (PET-MAD or PET-OMat) where that lies near the starting structure, and from the starting structure too where the guess goes far. A few collinear magnetic orders are tried wherever a moment survives, and the relaxation keeps the starting symmetry unless such an order lowers it. All this is at 0 K, for perfectly ordered crystals, without zero-point energy, spin–orbit coupling, a Hubbard U or long-range dispersion forces. Here r²SCAN relaxes each crystal first and searches its magnetic orders. r²SCANh then relaxes it again on a coarser k-mesh, and its energy is corrected to the usual mesh by the change that r²SCAN shows between the two. That leaves an error of about 2 meV per atom in an insulator, and up to 20 in a metal. Where both functionals give a crystal no moments and a gap of over 0.15 eV, and r²SCAN shows that the coarser mesh displaces its structure, that is corrected in the same way."}, "structure": {"cell": {"a": 9.823, "b": 3.264, "c": 11.497}, "sites": [["Sr", "4c", 0.2442, 0.25, 0.1527], ["In", "4c", 0.0693, 0.25, 0.3886], ["In", "4c", 0.0813, 0.25, 0.8939], ["O", "4c", 0.0803, 0.25, 0.5743], ["O", "4c", 0.2934, 0.25, 0.8339], ["O", "4c", 0.3795, 0.25, 0.521], ["O", "4c", 0.4773, 0.25, 0.2828]], "relaxed_in": "r²SCANh", "starting_structure": "a measured one from the Crystallography Open Database", "before_relaxation": {"space_group": "Pnma", "cell": {"a": 9.809, "b": 3.265, "c": 11.449}, "sites": [["Sr", "4c", 0.2447, 0.25, 0.1528], ["In", "4c", 0.0708, 0.25, 0.3889], ["In", "4c", 0.0804, 0.25, 0.8936], ["O", "4c", 0.083, 0.25, 0.571], ["O", "4c", 0.296, 0.25, 0.827], ["O", "4c", 0.379, 0.25, 0.519], ["O", "4c", 0.477, 0.25, 0.278]]}}, "values": {"volume_Å3_per_atom": 13.17, "density_g_per_cm3": 6.87, "formation_energy_eV_per_atom": -2.242, "band_gap_eV": 3.44, "least_direct_gap_eV": 3.5, "magnetic_order": "none"}, "measured": ["Measured at an unlisted temperature: a = 9.809 Å, b = 3.265 Å and c = 11.449 Å (Zeitschrift für anorganische und allgemeine Chemie, 1973; COD 2002261). The relaxed volume is 0.5% larger. In the measured cell, the relaxed fractional coordinates put every atom within 0.09 Å of its measured place."], "notes_on_the_results": {"notes": ["Relaxed SrIn₂O₄: space group Pnma, 28 atoms in the primitive cell, 13.17 Å³ per atom, 6.87 g/cm³", "Neighbours: Sr has 8 O at 2.54 to 2.74 Å. In1 and In2 have 6 O at 2.14 to 2.24 Å [InO₆ octahedron, angles 81 to 105°]. O1, O2 and O3 have 3 In at 2.14 to 2.24 Å and 2 Sr at 2.54 to 2.67 Å. O4 has 3 In (2 at 2.15 and 1 at 2.17 Å) and 2 Sr at 2.72 and 2.74 Å. The shortest Sr–In distance is 3.21 Å, Sr–Sr 3.26 Å and In–In 3.26 Å.", "Formation energy: −2.242 eV per atom, from fcc Sr (space group Fm-3m, ferromagnetic in the lowest state that our search found in r²SCANh, unlike the real metal; the moments lower it by about 15 meV per atom), tetragonal In (space group I4/mmm) and O₂ molecules.", "Magnetism: no moments.", "r²SCAN had relaxed the crystal to 13.29 Å³ per atom.", "Band gap (r²SCANh): 3.44 eV, indirect, from a point near k = (0, 0.19, 0.41) to Γ. The least direct gap is 3.50 eV, at Γ. On this structure r²SCAN's gap is 2.66 eV, and its least direct gap is 2.71 eV. Here k is in the reciprocal axes of the conventional cell."]}, "run_times": {"this_calculation": ["r²SCAN single point, 2 runs (28 atoms): 6 s (24 k-points, spin-polarised) and 13 s (108 k-points) on 16 vCPUs (AMD EPYC).", "r²SCAN single point, 2 runs (28 atoms): 15 s (12 k-points) and 46 s (108 k-points) on 4 vCPUs.", "r²SCAN relaxation (28 atoms, 24 k-points, 4 steps): 37 s on 4 vCPUs (Intel Xeon Platinum 8175M).", "r²SCANh relaxation (28 atoms, 12 k-points, 5 steps): 39 s on 16 vCPUs (AMD EPYC).", "r²SCAN single point with band energies, 2 runs (28 atoms, 24 k-points): 12 s (bands at 37 k-points) and 24 s (bands at 71 k-points) on 16 vCPUs (AMD EPYC).", "r²SCAN single point with band energies (28 atoms, 24 k-points, bands at 10 k-points): 12 s on 4 vCPUs (AMD EPYC).", "r²SCANh single point with band energies (28 atoms, 24 k-points, bands at 3 k-points): 30 s on 16 vCPUs (AMD EPYC).", "Together these used 40 vCPU-minutes."]}}